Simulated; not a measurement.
{"material": "amorphous Si₇₉Mg₂₁ oxide", "family": "silicate glasses and oxynitrides", "design": {"base": "Si", "second": "Mg", "second_percent": 21, "third": null, "third_percent": 0, "fourth": null, "fourth_percent": 0, "nitrogen": 0}, "nominal_atomic_percent": {"Mg": 7.53, "O": 64.16, "Si": 28.32}, "method": "One cell of this glass, which learned potentials quenched from the melt and DFT then relaxed. One cell's values scatter about the glass's. Springs kept the hot anions from pairing. So fast a quench leaves more disorder than a real glass has, and the composition may really crystallise or unmix. VASP then calculated the cells in r²SCAN+rVV10 at one k-point, without spin. A cell counts as relaxed if no force is over 0.15 eV/Å. A learned potential proposes how the ions follow a strain or a field, and directions in which it slides are pinned. That can leave one cell's modulus a fifth too high. The moduli are Voigt's averages, an upper bound. Neighbours are counted within 1.32 times the cation's usual distance to its three nearest anions, and their means are over the cations. The mean bond length averages each kind of bond's median. The formation energy is from the elements' crystals and molecules, whose runs had their own cutoff and k-meshes, with no correction. The electrons' responses are plain r²SCAN's. The spectrum is of independent electrons on a finer mesh, with the empty bands raised by HSE06's shift. Tauc's line is fitted where α is 30,000 to 200,000 per cm, and no gap is given where it ends well below the cells' lowest transitions. The index is at 633 nm, from ε∞ in a finite field, with that spectrum's dispersion.", "check_against_measurements": {"summary": "Against measurements on dense films and bulk glasses of oxides and oxynitrides, this method's mean error, and its root-mean-square error in a change, were: density 1% low and 5% (45 cases); Young's modulus 18% low and 21% (29 cases); index 1% high and 3% (34 cases); dielectric constant κ 3% low and 37% (76 cases); Tauc gap 13% low and 23% (31 cases, and 1 with no value). Over amorphous materials of all sorts, they were 1% high and 2% for 50 bond lengths, and 1% high and 13% for 53 coordination numbers. No formation energy or thermal conductivity was compared.", "properties": {"density": {"bar": "met", "least_change_taken_as_resolved": "12%"}, "Young's modulus": {"bar": "missed, with an error in a change of 21% (23% among films), against a bar of 11% and 64% for predicting no change", "least_change_taken_as_resolved": "26%"}, "refractive index": {"bar": "missed, with an error in a change of 4.1% among films, against a bar of 3.5% and 19% for predicting no change", "least_change_taken_as_resolved": "7%"}, "dielectric constant κ": {"bar": "missed, with an error in a change of 37% (45% among films), against a bar of 15% and 90% for predicting no change", "least_change_taken_as_resolved": "57%"}, "Tauc gap": {"bar": "missed, with an error in a change of 23%, against a bar of 9% and 39% for predicting no change", "least_change_taken_as_resolved": "26%"}, "mean bond length": {"bar": "missed, with an error in a change of 2.7% among films, against a bar of 2% and 22% for predicting no change", "least_change_taken_as_resolved": "4%"}, "mean coordination number": {"bar": "missed, with an error in a change of 13% (15% among films), against a bar of 10% and 69% for predicting no change", "least_change_taken_as_resolved": "17%"}}}, "atoms_in_the_cell": {"Mg": 7, "O": 63, "Si": 28}, "density_g_per_cm3": 2.396, "youngs_modulus_gpa": 61.914, "mean_coordination": 4.0, "mean_bond_length_angstrom": 1.693, "formation_energy_ev_per_atom": -2.935, "static_dielectric_constant": 4.836, "refractive_index": 1.508, "tauc_gap_ev": 6.628, "bulk_modulus_gpa": 41.958, "shear_modulus_gpa": 24.685, "electronic_dielectric_constant": 2.247, "hse06_gap_between_levels_at_gamma_ev": 5.714, "failures": [], "structure_from_the_learned_potential": {"cubic_cell_side_angstrom": 11.113, "positions_angstrom": {"Mg": [[0.394, 9.113, 10.883], [3.947, 9.218, 9.954], [11.075, 10.269, 3.287], [1.839, 1.552, 5.515], [3.408, 6.947, 5.895], [9.713, 7.527, 9.145], [7.864, 10.705, 4.363]], "O": [[4.104, 0.037, 9.908], [9.246, 4.97, 5.813], [4.989, 2.205, 9.746], [5.597, 1.578, 5.631], [7.862, 6.832, 9.703], [7.125, 4.437, 10.631], [5.607, 8.149, 7.276], [3.372, 0.089, 5.843], [1.634, 9.594, 7.087], [2.827, 7.512, 2.211], [2.929, 5.783, 4.238], [9.212, 9.466, 3.558], [6.649, 1.624, 8.116], [0.98, 3.09, 1.258], [6.981, 7.359, 1.009], [2.396, 2.094, 10.174], [5.92, 10.171, 5.398], [5.563, 8.308, 10.134], [2.129, 6.72, 7.404], [7.872, 0.874, 3.01], [8.118, 0.739, 6.195], [10.433, 1.196, 2.426], [4.015, 1.438, 1.087], [9.697, 7.43, 4.967], [7.519, 7.309, 3.485], [3.455, 10.035, 1.848], [2.976, 4.897, 1.822], [6.057, 5.645, 8.338], [9.881, 2.818, 7.158], [9.919, 7.095, 2.38], [1.103, 0.047, 9.003], [10.425, 6.725, 7.366], [0.524, 4.598, 8.205], [11.024, 2.41, 9.439], [0.605, 0.695, 0.272], [0.845, 9.325, 1.817], [10.332, 10.656, 6.986], [5.428, 10.627, 7.97], [8.483, 2.795, 1.25], [10.357, 7.527, 10.952], [1.287, 2.155, 7.199], [0.744, 4.711, 3.248], [9.345, 5.185, 0.617], [8.48, 4.634, 8.371], [6.608, 0.228, 10.317], [1.137, 10.737, 4.778], [2.36, 8.765, 10.967], [10.868, 9.057, 8.993], [7.816, 9.6, 7.183], [0.846, 5.219, 5.726], [5.106, 6.372, 2.707], [7.417, 3.303, 6.281], [8.098, 9.192, 10.468], [0.7, 5.742, 0.902], [5.171, 6.096, 5.87], [2.327, 3.158, 4.661], [8.837, 0.15, 8.974], [4.481, 0.546, 3.536], [7.212, 4.978, 2.119], [8.878, 0.298, 0.542], [3.036, 8.667, 5.054], [1.938, 0.971, 2.564], [7.765, 6.867, 6.737]], "Si": [[2.37, 8.869, 1.482], [8.029, 4.303, 0.889], [6.879, 1.836, 6.565], [3.483, 0.472, 2.266], [9.251, 6.526, 6.194], [3.82, 1.504, 10.593], [0.841, 5.853, 7.219], [1.369, 4.579, 1.771], [4.798, 0.287, 5.089], [2.252, 9.898, 5.611], [8.106, 10.82, 10.373], [5.622, 0.763, 9.126], [8.753, 3.922, 6.927], [0.206, 3.016, 7.937], [7.002, 7.97, 10.626], [7.321, 5.306, 9.279], [1.737, 4.604, 4.535], [0.992, 1.343, 9.929], [8.8, 10.902, 7.401], [0.413, 10.104, 7.989], [8.812, 1.311, 1.836], [6.669, 6.496, 2.344], [10.34, 6.411, 0.964], [0.729, 1.558, 1.649], [3.51, 6.156, 2.734], [6.137, 6.595, 6.981], [9.073, 7.839, 3.528], [6.181, 9.604, 6.994]]}}, "structure_relaxed_by_dft": {"cubic_cell_side_angstrom": 11.083, "positions_angstrom": {"Mg": [[0.369, 9.113, 10.857], [3.92, 9.197, 9.931], [11.035, 10.241, 3.291], [1.826, 1.531, 5.498], [3.408, 6.922, 5.879], [9.672, 7.517, 9.124], [7.823, 10.66, 4.347]], "O": [[4.09, 0.048, 9.879], [9.236, 4.962, 5.778], [4.979, 2.223, 9.73], [5.574, 1.575, 5.617], [7.835, 6.809, 9.677], [7.101, 4.414, 10.598], [5.594, 8.122, 7.257], [3.366, 0.084, 5.849], [1.638, 9.549, 7.072], [2.801, 7.485, 2.202], [2.919, 5.766, 4.231], [9.182, 9.444, 3.541], [6.635, 1.644, 8.098], [0.967, 3.078, 1.257], [6.973, 7.35, 1.016], [2.379, 2.106, 10.144], [5.914, 10.137, 5.382], [5.543, 8.293, 10.105], [2.145, 6.698, 7.394], [7.831, 0.873, 3.012], [8.087, 0.74, 6.175], [10.399, 1.186, 2.437], [3.996, 1.441, 1.088], [9.703, 7.428, 4.959], [7.506, 7.286, 3.497], [3.443, 10.002, 1.826], [2.976, 4.874, 1.813], [6.039, 5.619, 8.302], [9.858, 2.801, 7.122], [9.906, 7.059, 2.382], [1.111, 0.04, 8.984], [10.404, 6.705, 7.358], [0.517, 4.584, 8.201], [10.97, 2.391, 9.418], [0.612, 0.681, 0.279], [0.826, 9.304, 1.818], [10.316, 10.645, 6.956], [5.429, 10.612, 7.946], [8.472, 2.782, 1.241], [10.314, 7.524, 10.927], [1.296, 2.144, 7.193], [0.737, 4.713, 3.235], [9.32, 5.17, 0.6], [8.467, 4.624, 8.337], [6.591, 0.24, 10.306], [1.143, 10.707, 4.769], [2.329, 8.739, 10.927], [10.816, 9.044, 8.964], [7.81, 9.57, 7.17], [0.848, 5.199, 5.724], [5.092, 6.37, 2.7], [7.394, 3.311, 6.246], [8.082, 9.169, 10.425], [0.704, 5.726, 0.879], [5.164, 6.074, 5.825], [2.306, 3.133, 4.635], [8.817, 0.17, 8.952], [4.465, 0.525, 3.531], [7.199, 4.963, 2.118], [8.869, 0.281, 0.555], [3.055, 8.639, 5.037], [1.929, 0.961, 2.574], [7.75, 6.85, 6.709]], "Si": [[2.346, 8.841, 1.471], [8.008, 4.285, 0.884], [6.857, 1.847, 6.544], [3.47, 0.466, 2.26], [9.242, 6.514, 6.175], [3.805, 1.519, 10.563], [0.848, 5.838, 7.216], [1.367, 4.567, 1.757], [4.784, 0.28, 5.082], [2.258, 9.863, 5.601], [8.089, 10.798, 10.349], [5.61, 0.778, 9.11], [8.737, 3.913, 6.891], [0.202, 3.003, 7.92], [6.982, 7.951, 10.598], [7.299, 5.283, 9.248], [1.73, 4.59, 4.523], [0.984, 1.339, 9.905], [8.785, 10.883, 7.381], [0.417, 10.077, 7.963], [8.783, 1.303, 1.842], [6.658, 6.479, 2.349], [10.313, 6.393, 0.954], [0.723, 1.548, 1.657], [3.501, 6.138, 2.726], [6.122, 6.57, 6.948], [9.06, 7.816, 3.521], [6.172, 9.576, 6.981]]}}, "run_times": ["melt and quench on the learned potential PET-MAD-S 1.6 (with VASP's single points, to correct its pressure), 6 runs (98 to 100 atoms): 4,690 to 6,564 s each on 4 vCPUs (AMD EPYC).", "r²SCAN+rVV10 relaxation in VASP, 6 runs (98 to 100 atoms): 191 to 337 s each on 16 vCPUs (AMD EPYC, Intel Xeon).", "r²SCAN response to a field in VASP, 4 runs (98 to 100 atoms): 860 to 1,513 s each on 16 vCPUs (AMD EPYC, Intel Xeon).", "r²SCAN+rVV10 force constants in VASP, 4 runs (98 to 100 atoms): 515 to 823 s each on 16 vCPUs (AMD EPYC).", "r²SCAN+rVV10 elastic constants in VASP, 6 runs (98 to 100 atoms): 565 to 1,025 s each on 16 vCPUs (AMD EPYC, Intel Xeon).", "HSE06 levels in VASP, 4 runs (98 to 100 atoms): 151 to 178 s each on 16 vCPUs (AMD EPYC).", "r²SCAN optical spectrum in VASP, 4 runs (98 to 100 atoms): 352 to 1,173 s each on 16 vCPUs (AMD EPYC, Intel Xeon).", "r²SCAN response to a field in VASP (again, by damped steps, as the Born charges had missed their sum rule), 2 runs (98 to 100 atoms): 1,898 to 2,546 s each on 16 vCPUs (AMD EPYC)."]}